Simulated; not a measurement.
{"material": "amorphous Si₆₆La₃₄ oxide", "family": "silicate glasses and oxynitrides", "design": {"base": "Si", "second": "La", "second_percent": 34, "third": null, "third_percent": 0, "fourth": null, "fourth_percent": 0, "nitrogen": 0}, "nominal_atomic_percent": {"La": 12.01, "O": 64.66, "Si": 23.32}, "method": "One cell of this glass, which learned potentials quenched from the melt and DFT then relaxed. One cell's values scatter about the glass's. Springs kept the hot anions from pairing. So fast a quench leaves more disorder than a real glass has, and the composition may really crystallise or unmix. VASP then calculated the cells in r²SCAN+rVV10 at one k-point, without spin. A learned potential proposes how the ions follow a strain or a field, and directions in which it slides are pinned. That can leave one cell's modulus a fifth too high. The moduli are Voigt's averages, an upper bound. Neighbours are counted within 1.32 times the cation's usual distance to its three nearest anions, and their means are over the cations. The mean bond length averages each kind of bond's median. The formation energy is from the elements' crystals and molecules, with no correction. The electrons' responses are plain r²SCAN's. The spectrum is of independent electrons on a finer mesh, with the empty bands raised by HSE06's shift. Tauc's line is fitted where α is 30,000 to 200,000 per cm, and no gap is given where it ends well below the cells' lowest transitions. The index is at 633 nm, from ε∞ in a finite field, with that spectrum's dispersion.", "check_against_measurements": {"summary": "Against measurements on dense films and bulk glasses of oxides and oxynitrides, this method's mean error, and its root-mean-square error in a change, were: density 1% low and 5% (45 cases); Young's modulus 18% low and 21% (29 cases); index 1% high and 3% (34 cases); dielectric constant κ 3% low and 37% (76 cases); Tauc gap 13% low and 23% (31 cases, and 1 with no value). Over amorphous materials of all sorts, they were 1% high and 2% for 50 bond lengths, and 1% high and 13% for 53 coordination numbers. No formation energy or thermal conductivity was compared.", "properties": {"density": {"bar": "met", "least_change_taken_as_resolved": "12%"}, "Young's modulus": {"bar": "missed, with an error in a change of 21% (23% among films), against a bar of 11% and 64% for predicting no change", "least_change_taken_as_resolved": "26%"}, "refractive index": {"bar": "missed, with an error in a change of 4.1% among films, against a bar of 3.5% and 19% for predicting no change", "least_change_taken_as_resolved": "7%"}, "dielectric constant κ": {"bar": "missed, with an error in a change of 37% (45% among films), against a bar of 15% and 90% for predicting no change", "least_change_taken_as_resolved": "57%"}, "Tauc gap": {"bar": "missed, with an error in a change of 23%, against a bar of 9% and 39% for predicting no change", "least_change_taken_as_resolved": "26%"}, "mean bond length": {"bar": "missed, with an error in a change of 2.7% among films, against a bar of 2% and 22% for predicting no change", "least_change_taken_as_resolved": "4%"}, "mean coordination number": {"bar": "missed, with an error in a change of 13% (15% among films), against a bar of 10% and 69% for predicting no change", "least_change_taken_as_resolved": "17%"}}}, "known_limit": "In the comparison with measurements, five of nine films with much La or Zr had a calculated κ of 1.6 to 1.8 times the measured one, though two of LaLuO₃ had a third too little. So a rise in κ that comes from adding either may not be real.", "atoms_in_the_cell": {"La": 12, "O": 64, "Si": 23}, "density_g_per_cm3": 3.995, "youngs_modulus_gpa": 84.557, "mean_coordination": 5.057, "mean_bond_length_angstrom": 2.073, "formation_energy_ev_per_atom": -3.264, "static_dielectric_constant": 10.084, "refractive_index": 1.719, "tauc_gap_ev": 6.508, "bulk_modulus_gpa": 65.212, "shear_modulus_gpa": 32.93, "electronic_dielectric_constant": 2.91, "hse06_gap_between_levels_at_gamma_ev": 5.934, "failures": [], "structure_from_the_learned_potential": {"cubic_cell_side_angstrom": 11.172, "positions_angstrom": {"La": [[4.119, 8.593, 5.133], [10.182, 1.031, 3.56], [8.046, 4.908, 10.232], [7.607, 1.798, 1.067], [0.504, 10.651, 6.459], [8.765, 5.748, 2.578], [6.975, 1.883, 8.032], [6.045, 8.942, 9.761], [1.38, 0.453, 0.277], [5.19, 5.27, 3.46], [2.271, 3.354, 8.941], [3.337, 6.751, 10.613]], "O": [[8.945, 10.907, 2.011], [4.955, 8.174, 0.584], [0.428, 1.65, 9.746], [4.676, 4.843, 5.603], [3.264, 7.134, 3.439], [10.972, 7.742, 9.478], [1.936, 4.934, 4.047], [7.412, 10.696, 8.468], [5.728, 6.242, 9.933], [5.697, 0.496, 1.5], [10.714, 9.703, 4.424], [7.492, 8.844, 6.704], [10.582, 4.55, 2.071], [8.458, 8.427, 9.099], [4.879, 10.768, 10.109], [7.392, 4.572, 4.083], [2.003, 10.163, 9.764], [11.015, 6.674, 6.966], [2.363, 4.307, 6.544], [9.15, 5.491, 8.339], [3.253, 1.658, 10.84], [7.813, 4.104, 1.176], [6.529, 4.19, 8.466], [8.551, 6.574, 5.935], [3.245, 10.457, 1.992], [0.632, 2.942, 5.2], [1.219, 0.659, 2.837], [6.043, 2.002, 10.403], [7.367, 9.023, 1.023], [3.08, 4.477, 10.79], [5.686, 2.674, 4.076], [4.114, 5.223, 8.146], [7.466, 2.58, 5.992], [9.769, 9.357, 0.011], [11.025, 3.242, 7.954], [3.427, 10.355, 7.402], [9.871, 4.38, 5.991], [6.291, 6.703, 7.485], [10.095, 1.477, 6.135], [9.029, 6.837, 11.17], [8.176, 2.136, 3.445], [9.867, 9.971, 7.451], [2.041, 5.753, 1.592], [4.531, 0.331, 3.893], [5.46, 9.34, 2.872], [2.095, 1.397, 7.201], [10.664, 3.896, 10.587], [3.109, 2.574, 4.544], [4.667, 1.24, 6.189], [9.616, 8.35, 2.45], [2.271, 10.003, 4.569], [0.973, 9.347, 2.261], [1.507, 8.602, 7.734], [8.858, 2.419, 9.468], [6.571, 6.873, 2.293], [3.162, 6.946, 6.298], [1.414, 3.155, 1.109], [6.128, 7.391, 4.983], [0.513, 7.134, 3.492], [4.32, 1.606, 8.575], [3.864, 8.32, 8.967], [1.702, 6.116, 8.902], [10.282, 1.988, 1.254], [3.91, 3.915, 2.08]], "Si": [[4.669, 1.17, 10.233], [1.911, 6.306, 3.163], [10.619, 2.981, 6.358], [9.592, 8.007, 10.234], [2.051, 3.681, 5.047], [9.635, 5.761, 6.866], [0.716, 7.19, 8.245], [7.13, 7.319, 6.217], [10.427, 2.704, 9.431], [2.722, 9.38, 8.595], [5.7, 5.544, 8.467], [8.398, 9.574, 7.863], [3.597, 5.455, 6.584], [2.668, 4.209, 1.17], [8.912, 9.444, 1.402], [10.956, 3.438, 1.017], [4.497, 1.759, 4.643], [6.06, 8.274, 1.746], [4.798, 10.807, 2.44], [3.573, 0.833, 7.336], [7.283, 3.009, 4.48], [11.041, 8.637, 3.256], [1.969, 10.43, 3.054]]}}, "structure_relaxed_by_dft": {"cubic_cell_side_angstrom": 11.152, "positions_angstrom": {"La": [[4.108, 8.583, 5.146], [10.131, 1.011, 3.565], [8.012, 4.906, 10.194], [7.618, 1.785, 1.012], [0.531, 10.628, 6.46], [8.766, 5.742, 2.549], [6.91, 1.887, 8.001], [6.043, 8.937, 9.736], [1.354, 0.44, 0.286], [5.183, 5.254, 3.515], [2.206, 3.383, 8.942], [3.327, 6.734, 10.578]], "O": [[8.913, 10.878, 1.995], [4.917, 8.165, 0.574], [0.386, 1.599, 9.712], [4.683, 4.809, 5.665], [3.269, 7.134, 3.432], [10.972, 7.737, 9.449], [1.957, 4.928, 4.047], [7.433, 10.698, 8.464], [5.737, 6.243, 9.924], [5.69, 0.483, 1.466], [10.699, 9.681, 4.421], [7.482, 8.852, 6.688], [10.594, 4.554, 2.071], [8.445, 8.395, 9.078], [4.882, 10.778, 10.025], [7.407, 4.564, 4.072], [2.017, 10.112, 9.779], [11.003, 6.667, 6.918], [2.34, 4.291, 6.548], [9.168, 5.481, 8.331], [3.229, 1.647, 10.859], [7.866, 4.079, 1.148], [6.506, 4.198, 8.412], [8.531, 6.568, 5.93], [3.238, 10.469, 2.008], [0.614, 2.942, 5.167], [1.193, 0.668, 2.862], [6.012, 2.04, 10.383], [7.346, 8.978, 1.006], [3.098, 4.47, 10.771], [5.677, 2.694, 4.096], [4.083, 5.25, 8.172], [7.515, 2.557, 5.972], [9.756, 9.331, 0.006], [10.958, 3.21, 7.931], [3.402, 10.369, 7.399], [9.852, 4.371, 5.966], [6.272, 6.731, 7.483], [10.096, 1.44, 6.087], [9.037, 6.805, 0.001], [8.135, 2.115, 3.4], [9.883, 9.93, 7.46], [2.045, 5.739, 1.586], [4.565, 0.331, 3.9], [5.452, 9.316, 2.868], [2.063, 1.425, 7.175], [10.667, 3.872, 10.554], [3.094, 2.552, 4.543], [4.666, 1.253, 6.199], [9.592, 8.325, 2.447], [2.273, 9.997, 4.58], [0.975, 9.331, 2.259], [1.521, 8.583, 7.717], [8.801, 2.402, 9.481], [6.532, 6.836, 2.281], [3.139, 6.928, 6.28], [1.428, 3.142, 1.102], [6.109, 7.38, 4.973], [0.514, 7.114, 3.491], [4.265, 1.66, 8.573], [3.882, 8.299, 8.92], [1.68, 6.07, 8.87], [10.276, 1.975, 1.251], [3.924, 3.92, 2.095]], "Si": [[4.64, 1.194, 10.22], [1.919, 6.295, 3.157], [10.584, 2.959, 6.328], [9.588, 7.979, 10.207], [2.04, 3.667, 5.043], [9.624, 5.75, 6.846], [0.718, 7.17, 8.207], [7.117, 7.324, 6.207], [10.377, 2.671, 9.415], [2.731, 9.364, 8.583], [5.68, 5.556, 8.449], [8.402, 9.56, 7.855], [3.571, 5.441, 6.601], [2.684, 4.194, 1.172], [8.888, 9.412, 1.39], [10.949, 3.43, 1.015], [4.495, 1.76, 4.645], [6.029, 8.244, 1.735], [4.803, 10.792, 2.437], [3.545, 0.871, 7.332], [7.285, 2.996, 4.465], [11.019, 8.615, 3.253], [1.96, 10.425, 3.065]]}}, "run_times": ["melt and quench on the learned potential PET-MAD-S 1.6, 3 runs (99 atoms): 3,609 to 3,661 s each on 4 vCPUs (Intel Xeon).", "r²SCAN+rVV10 relaxation in VASP, 6 runs (99 to 102 atoms): 369 to 3,489 s each on 16 vCPUs (AMD EPYC, Intel Xeon).", "r²SCAN response to a field in VASP, 4 runs (99 to 102 atoms): 1,218 to 2,830 s each on 16 vCPUs (AMD EPYC, Intel Xeon).", "r²SCAN response to a field in VASP (again, by damped steps, as the Born charges had missed their sum rule), 2 runs (99 atoms): 2,018 to 2,882 s each on 16 vCPUs (AMD EPYC).", "r²SCAN+rVV10 force constants in VASP, 4 runs (99 to 102 atoms): 503 to 2,065 s each on 16 vCPUs (AMD EPYC, Intel Xeon).", "r²SCAN+rVV10 elastic constants in VASP, 6 runs (99 to 102 atoms): 940 to 2,264 s each on 16 vCPUs (AMD EPYC, Intel Xeon).", "HSE06 levels in VASP, 4 runs (99 to 102 atoms): 183 to 372 s each on 16 vCPUs (AMD EPYC, Intel Xeon).", "r²SCAN optical spectrum in VASP, 4 runs (99 to 102 atoms): 599 to 1,083 s each on 16 vCPUs (AMD EPYC, Intel Xeon).", "melt and quench on the learned potential PET-MAD-S 1.6 (with VASP's single points, to correct its pressure), 3 runs (99 to 102 atoms): 5,631 to 5,683 s each on 4 vCPUs (AMD EPYC)."]}